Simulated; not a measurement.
{"layers_of": "Me-amd", "formula": "C4H9N2", "series": "Only the coverage changes.", "abbreviations": {"Me-amd": "N,N'-dimethylacetamidinate, C4H9N2"}, "face": "NiSi₂(111)", "about": "Part of a network of reactions for the thermal atomic layer deposition of NiSi2 on itself. The slab was cut from the crystal at rev-vdW-DF2's lattice (a = 5.437 Å), and is 10.9 Å thick, with its lowest 50% of atoms held and Si outermost. In rev-vdW-DF2 it had the lowest surface energy of 18 endings of 9 low-index faces that aren't polar, each in its smallest cell, at chemical potentials midway between those of the film's equilibria with its two neighbouring solids. In rev-vdW-DF2's tests of this slab with Cl, CO and an adatom, a finer k-mesh than the energies' moved an energy of adsorption by up to 0.02 eV (2.5%), a wider cell (where the site was the same) by 0.009 eV (1.1%), and more held layers by 0.01 eV (1.2%), where the percentages are of those energies' mean size.", "method": "Plane-wave PAW DFT in our DFT code. rev-vdW-DF2 made the structures and vibrations, from starts that learned potentials proposed, and r²SCAN+rVV10, optB88-vdW and RPBE are single points on those structures. optB88-vdW is close kin to rev-vdW-DF2, so their agreement shows little. RPBE has no dispersion, so it binds large fragments too weakly, to the slab and to each other. A star marks what is adsorbed. Energies are electronic, with no zero-point energy unless they say so. PET-MAD ran with D3 dispersion. The slab is Ni48Si96, with its lowest 72 atoms held, in a cell of 1.54 nm² by 30 Å, with a dipole correction. Its k-mesh is 2×2 shifted for structures and 2×2 shifted for energies, which are extrapolated from a Gaussian smearing of 0.2 eV. Each energy had a search for lower electronic states. rev-vdW-DF2's also tested for a magnet, and the other methods have spin only where it found one. Each layer is the lowest that was found with every copy whole and touching the slab, and with no atom of the slab over about 1.8 Å from its site. It has to repeat with the cell, so an order that doesn't fit is missed. Copies may not come within bonding distance, of about 1.25 single bonds, except by metal, Si or B atoms, or as bare P. Nothing here tests a layer against breaking up, or against a compound of the film. The cell holds only a few copies, and some counts can't pack evenly in it. So where the binding jumps, and by how much, depends on the cell as well as on the ligand. ", "known_errors": ["Against 9 binding energies of H, O and small molecules on Ru, Rh and Ir, derived from measurements, the mean absolute error was 0.33 eV (29% of the mean size) in rev-vdW-DF2, 0.49 (43%) in r²SCAN+rVV10, 0.33 (29%) in optB88-vdW and 0.29 (25%) in RPBE. In rev-vdW-DF2, all of them were too strong. RPBE's error is mostly that of NH₃ and two alkanes, which it binds too weakly or not at all. In rev-vdW-DF2, 7 differences between them of over 0.2 eV (0.61 on average) were 25% off, and 100% had the right sign. So rev-vdW-DF2 missed our pass mark (0.2 eV and 25%, with differences under 50% off and 85% right in sign). Trends between faces are barely tested. No measured case had a halogen, a precursor or a large ligand, or was on Mo or a compound.", "Against the 7 densest layers seen in vacuum on Ru and Rh, the mean absolute error was 0.10 of a layer (17% of the mean size) in rev-vdW-DF2, 0.14 (23%) in r²SCAN+rVV10, 0.10 (17%) in optB88-vdW and 0.08 (14%) in RPBE. Ours end where one more molecule binds by under 30 kT, partly at assumed temperatures, and Cl's and Br's were 56% and 31% too dense in rev-vdW-DF2, though slow sticking may limit the measured ones. Against 2 measured falls of binding with coverage on Ru, the mean absolute error was 0.18 eV (41% of the mean size) in rev-vdW-DF2, 0.15 (34%) in r²SCAN+rVV10, 0.18 (40%) in optB88-vdW and 0.07 (16%) in RPBE. So rev-vdW-DF2 met our pass mark (20% in the layers, and 0.2 eV and 50% in the falls). No measured case was of a large ligand, or on Mo or a compound.", "For 42 random fragments and faces, a search twice as long from another seed differed by 0.010 eV a copy on average over 216 counts (4% of their mean change with coverage), and 0.24 at worst, where no atom of the slab had moved by over 0.8 Å. Where one had, it was 0.037 eV a copy on average over 69 counts (11% of their mean change with coverage), and 0.23 at worst.", "In 54 random cases with no spin in the narrower cells, VASP's r²SCAN+rVV10 gave the changes in a copy's mean energy with coverage within 0.011 eV of this program's on average (2.4% of their mean size), and 0.05 eV at worst."], "search": "At each count the learned potential PET-MAD began 80 to 96 relaxations, of ordered and random arrangements and of changes to the lowest. Another learned potential also ranked the lowest, with short anneals. DFT relaxed up to 4 of each count, and a lower one may exist.", "reaction": "4 CH4(g) + 2 NH3(g) → Me-amd* + 6.5 H2(g)", "how_to_read": "A further copy's energy is the mean for those added since the row before. Structures have z from the clean slab's highest atom, and leave out H. Distances between copies leave out H.", "clean_face_in_rev-vdW-DF2": {"sides_Å": [[13.32, 0.0], [-6.66, 11.53]], "repeats_of_its_smallest_cell": 12, "work_function_eV": 4.74, "highest_atoms_Å": "Si -1.11 9.62 -1.45; Si -1.11 5.77 -1.45; Si 2.22 7.70 -1.45; Si 5.55 9.62 -1.45; Si 2.22 3.85 -1.45; Si 5.55 5.77 -1.45; Si 8.88 7.69 -1.45; Si 2.22 0.01 -1.45; Si 5.55 1.93 -1.45; Si 8.88 3.85 -1.45; Si 8.88 0.01 -1.45; Si 12.21 1.93 -1.45; Ni -2.22 7.69 -0.73; Ni 11.10 3.85 -0.73; Ni 1.11 5.77 -0.73; Ni 4.44 7.69 -0.73; Ni 1.11 1.93 -0.73; Ni 4.44 3.85 -0.73; Ni 7.77 5.77 -0.73; Ni 7.77 9.62 -0.73; Ni 4.44 0.01 -0.73; Ni 7.77 1.93 -0.73; Ni 1.11 9.62 -0.73; Ni 11.10 0.01 -0.73; Si -3.33 9.62 0.00; Si -3.33 5.77 0.00; Si 0.00 7.70 0.00; Si 3.33 9.62 0.00; Si 0.00 3.85 0.00; Si 3.33 5.77 0.00; Si 6.66 7.69 0.00; Si 0.00 0.00 0.00; Si 3.33 1.93 0.00; Si 6.66 3.85 0.00; Si 6.66 0.01 0.00; Si 9.99 1.93 0.00"}, "layers": [{"copies": 1, "per_nm²": 0.7, "each_further_copy_eV": {"rev-vdW-DF2": 3.03, "r²SCAN+rVV10": 3.45, "optB88-vdW": 2.87, "RPBE": 4.87, "range": "2.00 eV, 56% of their mean size (0.58 eV without RPBE)", "signs": "agree"}, "in_rev-vdW-DF2": {"copies_by_their_bonds": {"N to 1 Si (×2)": 1}, "bonds_to_the_slab_Å": {"N–Si": "1.86 to 1.87"}, "mean_bader_charge_e": -0.83, "work_function_eV": 3.62, "largest_move_of_a_slab_atom_Å": 0.2, "structure_Å": "C 9.75 1.45 2.67; N 9.88 2.65 1.82; C 9.97 3.85 2.43; C 10.17 3.85 3.93; N 9.87 5.05 1.82; C 9.72 6.25 2.68"}}, {"copies": 2, "per_nm²": 1.3, "each_further_copy_eV": {"rev-vdW-DF2": 3.16, "r²SCAN+rVV10": 3.58, "optB88-vdW": 2.99, "RPBE": 5.03, "range": "2.04 eV, 55% of their mean size (0.59 eV without RPBE)", "signs": "agree"}, "mean_of_all_copies_eV": {"rev-vdW-DF2": 3.09, "r²SCAN+rVV10": 3.52, "optB88-vdW": 2.93, "RPBE": 4.95}, "in_rev-vdW-DF2": {"copies_by_their_bonds": {"N to 1 Si (×2)": 2}, "bonds_to_the_slab_Å": {"N–Si": "1.87"}, "to_the_nearest_other_copy_Å": "6.61", "mean_bader_charge_e": -0.87, "work_function_eV": 2.85, "largest_move_of_a_slab_atom_Å": 0.19, "structure_Å": "C 9.73 1.45 2.67; N 9.87 2.65 1.82; C 9.95 3.85 2.42; C 10.14 3.85 3.92; N 9.85 5.05 1.82; C 9.70 6.25 2.67; C 3.09 1.45 2.67; N 3.21 2.65 1.82; C 3.30 3.85 2.42; C 3.51 3.85 3.92; N 3.20 5.05 1.82; C 3.05 6.25 2.67"}}, {"copies": 3, "per_nm²": 2.0, "each_further_copy_eV": {"rev-vdW-DF2": 3.36, "r²SCAN+rVV10": 3.91, "optB88-vdW": 3.11, "RPBE": 5.68, "range": "2.57 eV, 64% of their mean size (0.80 eV without RPBE)", "signs": "agree"}, "mean_of_all_copies_eV": {"rev-vdW-DF2": 3.18, "r²SCAN+rVV10": 3.65, "optB88-vdW": 2.99, "RPBE": 5.19}, "in_rev-vdW-DF2": {"copies_by_their_bonds": {"N to 1 Si (×2)": 3}, "bonds_to_the_slab_Å": {"N–Si": "1.88 to 1.90"}, "to_the_nearest_other_copy_Å": "3.47 to 3.52", "mean_bader_charge_e": -0.9, "work_function_eV": 2.4, "largest_move_of_a_slab_atom_Å": 0.25, "structure_Å": "C 9.49 1.42 2.65; N 9.75 2.62 1.84; C 9.70 3.83 2.46; C 9.52 3.82 3.96; N 9.73 5.03 1.85; C 9.49 6.23 2.67; C 3.22 6.22 2.71; N 3.28 5.02 1.84; C 3.51 3.83 2.43; C 4.00 3.83 3.86; N 3.34 2.63 1.83; C 3.45 1.42 2.68; C -0.20 4.37 2.71; N -0.13 3.16 1.88; C -0.07 1.97 2.50; C 0.08 1.99 4.01; N -0.15 0.76 1.90; C -0.30 -0.43 2.74"}}, {"copies": 4, "per_nm²": 2.6, "each_further_copy_eV": {"rev-vdW-DF2": 3.67, "r²SCAN+rVV10": 4.2, "optB88-vdW": 3.44, "RPBE": 5.92, "range": "2.48 eV, 58% of their mean size (0.76 eV without RPBE)", "signs": "agree"}, "mean_of_all_copies_eV": {"rev-vdW-DF2": 3.3, "r²SCAN+rVV10": 3.79, "optB88-vdW": 3.1, "RPBE": 5.38}, "in_rev-vdW-DF2": {"copies_by_their_bonds": {"N to 1 Si (×2)": 4}, "bonds_to_the_slab_Å": {"N–Si": "1.88 to 1.92"}, "to_the_nearest_other_copy_Å": "3.39 to 3.45", "mean_bader_charge_e": -0.92, "work_function_eV": 2.03, "largest_move_of_a_slab_atom_Å": 0.27, "structure_Å": "C 0.85 7.83 2.57; N -0.37 8.19 1.82; C -1.34 8.86 2.46; C -1.07 9.22 3.91; N -2.52 9.26 1.94; C -3.54 9.77 2.86; C 6.00 3.36 2.68; N 6.35 4.56 1.90; C 6.26 5.76 2.51; C 6.01 5.75 4.00; N 6.32 6.97 1.91; C 5.99 8.15 2.71; C 0.70 4.04 2.68; N -0.47 4.39 1.86; C -1.56 4.88 2.50; C -1.59 4.78 4.01; N -2.61 5.47 1.90; C -3.64 6.08 2.75; C 13.78 0.34 2.83; N 12.66 0.64 1.93; C 11.49 0.99 2.51; C 11.29 0.63 3.96; N 10.49 1.63 1.88; C 9.35 2.09 2.68"}}, {"copies": 5, "per_nm²": 3.3, "each_further_copy_eV": {"rev-vdW-DF2": 4.21, "r²SCAN+rVV10": 4.71, "optB88-vdW": 3.95, "RPBE": 7.39, "range": "3.44 eV, 68% of their mean size (0.76 eV without RPBE)", "signs": "agree"}, "mean_of_all_copies_eV": {"rev-vdW-DF2": 3.49, "r²SCAN+rVV10": 3.97, "optB88-vdW": 3.27, "RPBE": 5.78}, "in_rev-vdW-DF2": {"copies_by_their_bonds": {"N to 1 Si (×2)": 5}, "bonds_to_the_slab_Å": {"N–Si": "1.89 to 1.94"}, "to_the_nearest_other_copy_Å": "3.15 to 3.23", "mean_bader_charge_e": -0.93, "work_function_eV": 1.78, "largest_move_of_a_slab_atom_Å": 0.3, "structure_Å": "C -3.44 13.68 2.83; N -3.44 12.52 1.94; C -3.46 11.30 2.50; C -3.53 11.27 4.02; N -3.43 10.13 1.83; C -3.44 8.88 2.60; C 3.11 9.07 2.72; N 3.13 10.30 1.91; C 3.15 11.48 2.55; C 3.23 11.47 4.06; N 3.07 12.69 1.94; C 2.87 13.88 2.79; C 3.87 5.54 2.83; N 2.70 5.25 2.00; C 1.58 4.83 2.63; C 1.53 4.98 4.14; N 0.53 4.25 2.02; C -0.61 3.85 2.86; C 6.33 12.01 2.69; N 6.48 10.78 1.90; C 6.63 9.61 2.55; C 6.70 9.64 4.07; N 6.67 8.39 1.96; C 6.80 7.21 2.82; C -0.31 7.42 2.76; N -0.24 8.59 1.89; C -0.17 9.80 2.48; C -0.13 9.83 4.00; N -0.17 10.98 1.83; C -0.25 12.21 2.62"}}, {"copies": 6, "per_nm²": 3.9, "each_further_copy_eV": {"rev-vdW-DF2": 4.85, "r²SCAN+rVV10": 5.32, "optB88-vdW": 4.6, "RPBE": 7.92, "range": "3.32 eV, 59% of their mean size (0.72 eV without RPBE)", "signs": "agree"}, "mean_of_all_copies_eV": {"rev-vdW-DF2": 3.71, "r²SCAN+rVV10": 4.2, "optB88-vdW": 3.49, "RPBE": 6.14}, "in_rev-vdW-DF2": {"copies_by_their_bonds": {"N to 1 Si (×2)": 6}, "bonds_to_the_slab_Å": {"N–Si": "1.89 to 1.97"}, "to_the_nearest_other_copy_Å": "3.02 to 3.08", "mean_bader_charge_e": -0.94, "work_function_eV": 1.72, "largest_move_of_a_slab_atom_Å": 0.28, "structure_Å": "C 6.86 -0.19 2.86; N 5.94 0.49 1.96; C 4.88 1.10 2.53; C 4.86 1.16 4.05; N 3.87 1.66 1.85; C 2.77 2.24 2.62; C 10.19 5.58 2.86; N 9.27 6.25 1.96; C 8.21 6.86 2.53; C 8.20 6.92 4.05; N 7.20 7.43 1.85; C 6.10 8.01 2.62; C 13.69 4.04 2.99; N 12.70 3.45 2.10; C 11.62 2.90 2.69; C 11.53 3.00 4.20; N 10.64 2.24 2.04; C 9.71 1.49 2.88; C 7.32 3.64 2.59; N 6.22 4.22 1.84; C 5.18 4.73 2.52; C 5.20 4.61 4.04; N 4.14 5.38 1.97; C 3.19 6.02 2.88; C -0.27 7.26 2.88; N 0.65 8.01 2.04; C 1.63 8.67 2.69; C 1.54 8.76 4.20; N 2.71 9.21 2.10; C 3.70 9.80 2.99; C -6.80 11.78 2.88; N -5.85 11.15 1.97; C -4.81 10.50 2.52; C -4.79 10.38 4.04; N -3.77 9.99 1.84; C -2.66 9.41 2.59"}}, {"copies": 7, "per_nm²": 4.6, "each_further_copy_eV": {"rev-vdW-DF2": 7.47, "r²SCAN+rVV10": 7.97, "optB88-vdW": 7.25, "RPBE": 10.53, "range": "3.28 eV, 39% of their mean size (0.72 eV without RPBE)", "signs": "agree"}, "mean_of_all_copies_eV": {"rev-vdW-DF2": 4.25, "r²SCAN+rVV10": 4.74, "optB88-vdW": 4.03, "RPBE": 6.76}, "in_rev-vdW-DF2": {"copies_by_their_bonds": {"N to 1 Si (×2)": 5, "N to 1 Si": 2}, "bonds_to_the_slab_Å": {"N–Si": "1.84 to 1.99"}, "to_the_nearest_other_copy_Å": "2.76 to 2.96", "mean_bader_charge_e": -0.89, "work_function_eV": 2.21, "largest_move_of_a_slab_atom_Å": 0.49, "structure_Å": "C -0.20 3.97 2.93; N 0.81 3.42 2.03; C 1.81 2.76 2.62; C 1.85 2.72 4.15; N 2.81 2.12 1.98; C 3.61 1.21 2.80; C 5.75 7.84 2.66; N 6.27 6.78 1.83; C 6.43 5.60 2.46; C 6.47 5.65 3.98; N 6.50 4.43 1.84; C 6.38 3.22 2.63; C 2.90 9.58 2.64; N 3.93 10.14 1.79; C 4.99 10.70 2.39; C 5.03 10.73 3.91; N 6.08 11.12 1.75; C 7.22 11.54 2.56; C 11.45 6.40 2.33; N 10.26 5.56 2.31; C 9.79 5.32 3.59; C 10.26 6.27 4.70; N 9.05 4.29 3.91; C 8.78 4.08 5.32; C 6.64 0.02 2.93; N 7.64 0.44 1.96; C 8.71 1.07 2.48; C 8.77 1.18 3.99; N 9.72 1.56 1.75; C 10.87 2.12 2.45; C -4.64 8.29 2.33; N -3.57 9.27 2.39; C -3.27 9.67 3.68; C -4.36 9.57 4.76; N -2.10 10.11 4.02; C -1.89 10.55 5.38; C 0.01 8.43 2.74; N 0.77 7.50 1.92; C 1.73 6.78 2.52; C 1.83 6.86 4.04; N 2.65 6.04 1.88; C 3.48 5.18 2.72"}}], "denser_layers": "With 8 copies DFT's relaxations left no such layer: a copy rose out of contact with the slab (4 starts); one of the slab's atoms left its site (2 starts). Beyond 6 in the cell further copies bind over 3.5 eV more weakly than a lone one in rev-vdW-DF2, so those rows are forced packings. A real layer may saturate well before that.", "lower_structures": ["In rev-vdW-DF2, with 7 in the cell, a start in which a copy rose out of contact with the slab ended 0.61 eV a cell lower, so that layer is at best metastable."], "whether_the_methods_agree_on_further_copies": {"margin_eV": 0.05, "on_each_member's_sign": {"agree": 7, "disagree": 0}, "on_each_pair's_order": {"agree": 21, "disagree": 0}}, "run_times": ["a search for a fragment's layers with the learned potential PET-MAD (264 atoms): 8,085 s on 16 vCPUs (AMD EPYC).", "anneals by molecular dynamics, and relaxations with a learned potential, and not DFT, 8 runs (159 to 264 atoms): 107 to 199 s each on one shared H100.", "relaxations with a learned potential, and not DFT, 8 runs (159 to 264 atoms): 2 to 7 s each on one shared H100.", "rev-vdW-DF2 relaxation of a slab in our DFT code, 32 runs (144 to 264 atoms): 56 to 2,357 s each on 16 vCPUs (AMD EPYC, Intel Xeon).", "rev-vdW-DF2 single point on a slab in our DFT code, with a search for lower electronic states, 9 runs (144 to 249 atoms): 43 to 1,300 s each on 16 vCPUs (AMD EPYC, Intel Xeon).", "r²SCAN+rVV10 single point on a slab in our DFT code, with a search for lower electronic states, 8 runs (144 to 249 atoms): 229 to 732 s each on 16 vCPUs (AMD EPYC).", "optB88-vdW single point on a slab in our DFT code, with a search for lower electronic states, 8 runs (144 to 249 atoms): 49 to 133 s each on 16 vCPUs (AMD EPYC).", "RPBE single point on a slab in our DFT code, with a search for lower electronic states, 8 runs (144 to 249 atoms): 35 to 74 s each on 16 vCPUs (AMD EPYC)."]}